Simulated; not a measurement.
{"formula": "C14H14N2O5", "space_group": "P-1", "property": "effective masses", "method": {"name": "r²SCAN+rVV10 without spin–orbit coupling or phonons, as the bare bands' conductivity masses, averaged over each edge's carriers at 300 K", "program": "The DFT code and BoltzTraP2 26.3.1"}, "notes": ["A carrier's mass is the harmonic mean over directions.", "The distance to the next band is the least at one k-point, among the states within 0.1 eV of the edge.", "A density-of-states mass gives the effective density of states at 300 K, and can lie under the conductivity mass where a band isn't parabolic.", "Values are capped at 50 mₑ. A heavier mass is only rough, and the interpolation's noise can make it far too light.", "Coordinates of k are in the reciprocal axes of the conventional cell.", "The remaining notes are on the crystal's structure and ground state.", "In a crystal of molecules, the gap in r²SCAN+rVV10 was typically 35 to 45% narrower than by G₀W₀ in our tests."], "structure": {"cell": {"a": 4.748, "b": 7.853, "c": 17.495, "alpha": 80.12, "beta": 86.32, "gamma": 77.35}, "sites": [["C", "2i", 0.0012, 0.2283, 0.1738], ["C", "2i", 0.0097, 0.102, 0.2422], ["C", "2i", 0.0242, 0.3231, 0.4366], ["C", "2i", 0.0416, 0.7778, 0.4866], ["C", "2i", 0.0993, 0.4325, 0.6659], ["C", "2i", 0.1493, 0.4978, 0.2939], ["C", "2i", 0.1658, 0.5223, 0.5941], ["C", "2i", 0.2186, 0.2044, 0.1176], ["C", "2i", 0.2332, 0.9527, 0.2517], ["C", "2i", 0.2565, 0.5072, 0.8994], ["C", "2i", 0.2691, 0.2641, 0.3923], ["C", "2i", 0.3212, 0.9672, 0.93], ["C", "2i", 0.4437, 0.054, 0.1281], ["C", "2i", 0.4474, 0.9282, 0.1949], ["H", "2i", 0.0436, 0.8838, 0.0453], ["H", "2i", 0.0722, 0.4429, 0.9092], ["H", "2i", 0.1488, 0.0499, 0.6051], ["H", "2i", 0.2069, 0.5636, 0.2371], ["H", "2i", 0.2191, 0.2995, 0.065], ["H", "2i", 0.2381, 0.309, 0.6903], ["H", "2i", 0.237, 0.8589, 0.3052], ["H", "2i", 0.2787, 0.5715, 0.9488], ["H", "2i", 0.3559, 0.772, 0.7104], ["H", "2i", 0.3601, 0.4721, 0.5617], ["H", "2i", 0.3857, 0.1442, 0.5398], ["H", "2i", 0.3777, 0.1871, 0.7984], ["H", "2i", 0.4206, 0.1427, 0.4133], ["H", "2i", 0.4506, 0.4076, 0.8917], ["O", "2i", 0.121, 0.1123, 0.9144], ["O", "2i", 0.1896, 0.8778, 0.7008], ["O", "2i", 0.2275, 0.6325, 0.8295], ["O", "2i", 0.2941, 0.7663, 0.4615], ["O", "2i", 0.3101, 0.8553, 0.989], ["N", "2i", 0.1843, 0.1196, 0.5521], ["N", "2i", 0.3303, 0.3477, 0.3224]], "relaxed_in": "r²SCAN+rVV10", "starting_structure": "a measured one from the Crystallography Open Database"}, "values": {"electron_mass_mₑ": 6.5, "electron_masses_by_direction_mₑ": {"at 10° from b": 2.7, "at 11° from the normal to the bc plane": 11, "normal to the ab plane": "over 50"}, "electron_density_of_states_mass_mₑ": 5.4, "effective_density_of_conduction_states_at_300_K_per_cm3": 3.1e+20, "conduction_bottom_at": "zone-boundary point k = (0.5, 0, 0.5)", "distance_to_the_next_conduction_band_eV": 0.2, "hole_mass_mₑ": 5.7, "hole_masses_by_direction_mₑ": {"at 6° from a": 2.2, "at 6° from b": 14, "normal to the ab plane": "over 50"}, "hole_density_of_states_mass_mₑ": 5.1, "effective_density_of_valence_states_at_300_K_per_cm3": 2.9e+20, "valence_top_at": "zone-boundary point k = (0.5, 0.5, 0.5)", "distance_to_the_next_valence_band_eV": 0.01}, "ground_state": {"method": "r²SCAN+rVV10", "program": "dft", "energy_above_hull_meV_per_atom": 197, "magnetic_order": "none"}, "notes_on_the_results": {"notes": ["Electrons, whose edge lies at the zone-boundary point k = (0.5, 0, 0.5): 2.70 mₑ at 10° from b, 11.2 at 11° from the normal to the bc plane and 580 normal to the ab plane, with a harmonic mean of 6.51. Their density-of-states mass, with all bands and valleys, is 5.38 mₑ. At the edge's own wavevector, the next band lies 0.38 eV higher. Among the states within 0.1 eV of the edge, that vertical distance falls to about 0.20 eV.", "Holes, whose edge lies at the zone-boundary point k = (0.5, 0.5, 0.5): 2.19 mₑ at 6° from a, 14.3 at 6° from b and 1200 normal to the ab plane, with a harmonic mean of 5.70. Their density-of-states mass, with all bands and valleys, is 5.05 mₑ. At the edge's own wavevector, the next band lies 0.07 eV lower. Among the states within 0.1 eV of the edge, that vertical distance falls to about 0.01 eV.", "The remaining notes are on the crystal's structure and ground state.", "Its volume ends 6% smaller than in the measured structure from which it began. The calculation leaves out thermal and zero-point expansion."], "on_the_method": {"known_error": "We have no test on crystals of molecules or on bands as narrow as its electrons' and holes', whose masses depend strongly on the functional, and whose real carriers often hop as small polarons."}}, "run_times": {"this_property": ["r²SCAN+rVV10 single point with band energies, 4 runs (70 atoms, 18 k-points): from 33 s (bands at 50 k-points) to 2.3 min (bands at 255 k-points) on 16 vCPUs (Intel Xeon), summing to 6.6 min.", "BoltzTraP2, band interpolation and Boltzmann transport (70 atoms, 5 bands, 265 irreducible k-points): 2 s on 4 vCPUs (AMD EPYC).", "Together these used 1.8 vCPU-hours."]}}